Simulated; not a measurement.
{"formula": "Sr2InNbO6", "space_group": "P2_1/c", "property": "band gap", "method": {"name": "HSE06, without phonons or spin–orbit coupling, but for the values that name the coupling", "program": "dft", "known_error": "In our tests on 35 oxides of early transition metals to which it gave over 4 eV, HSE06's gap was always wider than the measured one, mostly an edge of absorption, by 1.0 eV on average."}, "notes": ["HSE06's band edges were sought on its k-mesh, at points where the ground state's bands lie at or near their edges, and where its own levels pointed to a narrower gap. So a place that symmetry doesn't fix is usually taken from those bands, and is only rough.", "Coordinates of k are in the reciprocal axes of the conventional cell."], "caution": "The crystal's structure or ground state is in some doubt; see the notes after the results.", "values": {"band_gap_eV": 5.28, "gap_type": "indirect", "valence_top_at": "near k = (0.29, 0.27, −0.33)", "conduction_bottom_at": "Γ", "least_direct_gap_eV": 5.43, "least_direct_gap_at": "Γ", "band_gap_with_spin_orbit_eV": 5.27}, "structure": {"cell": {"a": 5.735, "b": 5.77, "c": 9.946, "beta": 125.29}, "sites": [["Sr", "4e", 0.2435, 0.0303, 0.7496], ["In", "2a", 0, 0, 0], ["Nb", "2d", 0.5, 0, 0.5], ["O", "4e", 0.1909, 0.206, 0.4646], ["O", "4e", 0.2578, 0.7258, 0.4622], ["O", "4e", 0.3301, 0.0163, 0.2605]], "relaxed_in": "r²SCAN", "starting_structure": "a measured one from the Crystallography Open Database"}, "ground_state": {"method": "r²SCAN", "program": "dft", "energy_above_hull_meV_per_atom": 0, "band_gap_eV": 4.22, "magnetic_order": "none"}, "notes_on_the_results": {"notes": ["The gap with spin–orbit coupling is HSE06's, less the 0.01 eV that the coupling takes from the gap in r²SCAN on this structure.", "The remaining notes are on the crystal's structure and ground state.", "Learned potentials relaxed some other structures of this formula and put them higher, and DFT didn't calculate them, so one may still be lower."]}, "run_times": {"this_property": ["HSE06 single point with band energies (20 atoms, 24 k-points, bands at 5 k-points): 65 s on 16 vCPUs (AMD EPYC).", "r²SCAN+SOC single point with band energies (20 atoms, 36 k-points, with a search for the band edges): 12 min on 16 vCPUs (AMD EPYC).", "Together these used 3.5 vCPU-hours.", "Of these, the runs added for a study of the band edges with spin–orbit coupling used 3.2 vCPU-hours."]}}